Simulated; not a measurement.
{"formula": "K3UTe4", "space_group": "P2/c", "property": "orbital make-up of the electronic states", "method": {"name": "r²SCAN+rVV10, with Löwdin's projections of the states", "program": "our DFT code", "known_error": "In our tests on 61 crystals, our DFT code and VASP agreed within 0.05 eV on a centre and 1 point on a share nine times in ten, but another choice of orbitals often changes a share by 10 to 60% of itself, and typically moves a centre by 0.1 eV, or by 0.3 for an early metal's d and 0.7 for a metal's p."}, "notes": ["Our DFT code projects the states on free atoms' orbitals, made orthogonal by Löwdin's method, and our own script averages over energy, so counts and shares are approximate.", "A shell's centre is the mean energy of the middle 80% of its filled states, over all its element's atoms, and its marks are the means around their 10% and 90% points. Its count includes its share of the bonds, so a formally empty shell has one too.", "Energies are from the valence-band top, and states are counted down to −12 eV, or −17 for K 3p, U 6d, Te 5s and Te 5p. A shell may have gaps between its marks, so its centre is a mean and needn't be a level. Weight in a distant band can pull a mark far out, and the centre too.", "In reality the 5f states of U are much changed by spin–orbit coupling and by correlation, which are left out, so their figures are only a rough guide.", "The shares of the highest filled and the lowest empty state are means over any states that are degenerate with them. Those within 0.3 eV can differ, since a flatter band nearby can outweigh that state.", "The rest of the states lies in shells that aren't named, such as most elements' outer s, or in no orbital, as between the atoms. Most metals' empty p shells aren't projected on, so their neighbours' counts and shares take in part of that weight.", "The d shell of U is wide enough to take in part of the neighbours' states, so its weight in the filled states can be too high.", "These states are calculated without spin–orbit coupling, which would split Te 5p.", "The remaining notes are on the crystal's structure and ground state.", "A partly filled 5f shell has several states in r²SCAN, and a calculation can end in one that is up to 0.1 eV per atom above the lowest, with another gap and another ranking of the magnetic orders.", "The ground state's moments on uranium are the spins alone, without the orbital moments that spin–orbit coupling brings. The real moments on uranium, and their order, may be quite different, or they may vanish.", "With moments on an open 5f shell, the gap in r²SCAN+rVV10 was typically one to two thirds of HSE06's in our tests, both without spin–orbit coupling, which may narrow them.", "r²SCAN+rVV10 can choose the wrong magnetic order, or give one to a crystal that really has none."], "values": {"filled_shells": {"K 3p": {"electrons_per_atom": 6.0, "centre_eV": -13.28, "lower_mark_eV": -13.6, "upper_mark_eV": -13.0}, "U 6d": {"electrons_per_atom": 2.6, "centre_eV": null, "lower_mark_eV": null, "upper_mark_eV": -0.9}, "U 5f": {"electrons_per_atom": 2.9, "centre_eV": -0.51, "lower_mark_eV": -1.1, "upper_mark_eV": -0.2}, "Te 5s": {"electrons_per_atom": 1.7, "centre_eV": -9.55, "lower_mark_eV": -10.1, "upper_mark_eV": -9.2}, "Te 5p": {"electrons_per_atom": 4.7, "centre_eV": -1.08, "lower_mark_eV": -2.2, "upper_mark_eV": -0.2}}, "shares_within_0.3_eV_of_the_valence_band_top_percent": {"Te 5p": 84, "U 5f": 12, "U 6d": 1, "the rest": 3}, "shares_within_0.3_eV_of_the_conduction_band_bottom_percent": {"U 5f": 67, "Te 5p": 27, "U 6d": 2, "Te 5s": 1, "the rest": 3}, "shares_of_the_highest_filled_state_percent": {"Te 5p": 88, "U 5f": 9, "U 6d": 1, "the rest": 2}, "shares_of_the_lowest_empty_state_percent": {"U 5f": 75, "Te 5p": 18, "U 6d": 3, "Te 5s": 1, "the rest": 3}}, "structure": {"cell": {"a": 8.537, "b": 9.658, "c": 7.936, "beta": 109.75}, "sites": [["K", "2e", 0, 0.1099, 0.25], ["K", "2e", 0, 0.6171, 0.25], ["K", "2f", 0.5, 0.8851, 0.25], ["U", "2f", 0.5, 0.3752, 0.25], ["Te", "4g", 0.2731, 0.1642, 0.033], ["Te", "4g", 0.2985, 0.3958, 0.5002]], "relaxed_in": "r²SCAN+rVV10", "starting_structure": "a calculated one from the Alexandria database"}, "ground_state": {"method": "r²SCAN+rVV10", "program": "our DFT code", "energy_above_hull_meV_per_atom": 28, "magnetic_order": "antiferromagnetic"}, "notes_on_the_results": {"notes": ["Part of U 6d lies far down, among the s bands, which pull its lower mark down to −9.6 eV, and can pull its centre too, which comes out at −2.60 eV, so neither is given as a value.", "The highest energy at which K 3p holds most of the states is −12.94 eV, and the next band begins 2.55 eV above that."]}, "run_times": {"this_property": ["Our DFT code, r²SCAN+rVV10 single point with density of states (32 atoms, 36 k-points, 200-point k-mesh for the density of states, spin-polarised): 4.0 min on 16 vCPUs (AMD EPYC)."]}}